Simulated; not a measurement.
{"formula": "C17H10N4O5", "space_group": "C2/c", "property": "spin–orbit splittings at the band edges", "method": {"name": "r²SCAN with spin–orbit coupling", "program": "dft", "known_error": "In our tests on 11 semiconductors with no atom heavier than tellurium, r²SCAN's split-off energies were typically 5% under the measured ones (in Carrier and Wei, arXiv:cond-mat/0403409), while its gaps are usually too narrow, and its spin splittings have had only one test against measurement (Sakano et al., arXiv:1205.3005)."}, "notes": ["The bands, and so the gap, were made self-consistent with spin–orbit coupling, with no atom moved.", "The crystal has an inversion, which with time reversal keeps every level twofold, so no band's spins are split.", "Coordinates of k are in the reciprocal axes of the conventional cell.", "The remaining notes are on the crystal's structure and ground state.", "In a crystal of molecules, the gap in r²SCAN+rVV10 was typically 35 to 45% narrower than by G₀W₀ in our tests."], "structure": {"cell": {"a": 11.142, "b": 10.438, "c": 11.868, "beta": 109.57}, "sites": [["C", "4e", 0, 0.095, 0.25], ["C", "8f", 0.0444, 0.0938, 0.8909], ["C", "8f", 0.0786, 0.0255, 0.3595], ["C", "8f", 0.0836, 0.2735, 0.0357], ["C", "8f", 0.1156, 0.1479, 1.0006], ["C", "8f", 0.1848, 0.0905, 0.4378], ["C", "8f", 0.2133, 0.36, 0.8073], ["C", "8f", 0.2199, 0.081, 0.0794], ["C", "8f", 0.2448, 0.4615, 0.4537], ["H", "8f", 0.0391, 0.1443, 0.6659], ["H", "8f", 0.079, 0.3794, 0.6526], ["H", "8f", 0.1457, 0.4055, 0.1694], ["H", "8f", 0.1619, 0.4123, 0.395], ["H", "8f", 0.2106, 0.1824, 0.4101], ["O", "4e", 0, 0.2123, 0.25], ["O", "8f", 0.0093, 0.3399, 0.5223], ["O", "8f", 0.1223, 0.4283, 0.729], ["N", "8f", 0.1653, 0.3184, 0.1405], ["N", "8f", 0.2381, 0.2453, 0.7785]], "relaxed_in": "r²SCAN+rVV10", "starting_structure": "a measured one from the Crystallography Open Database"}, "values": {"r²SCAN_gap_without_the_coupling_eV": 2.09, "r²SCAN_gap_with_the_coupling_eV": 2.09, "valence_top_at": "near k = (0.75, 0, −0.42)", "conduction_bottom_at": "zone-boundary point k = (1, 0, 0)", "valence_spin_splitting_meV": 0, "valence_spin_splitting_coefficient_α_eV_Å": 0, "conduction_spin_splitting_meV": 0, "conduction_spin_splitting_coefficient_α_eV_Å": 0}, "ground_state": {"method": "r²SCAN+rVV10", "program": "dft", "energy_above_hull_meV_per_atom": 240, "magnetic_order": "none"}, "notes_on_the_results": {"notes": ["Without the coupling, neither edge is a threefold level that lies clear of the other bands, so no split-off energy is given.", "The remaining notes are on the crystal's structure and ground state.", "Its volume ends 6% smaller than in the measured structure from which it began. The calculation leaves out thermal and zero-point expansion."]}, "run_times": {"this_property": ["r²SCAN single point, 2 runs (72 atoms): 14 s (18 k-points) and 22 s (64 k-points) on 16 vCPUs (Intel Xeon).", "r²SCAN single point with band energies, 2 runs (72 atoms, 18 k-points): 21 s (bands at 25 k-points) and 46 s (bands at 53 k-points) on 16 vCPUs (Intel Xeon).", "r²SCAN+SOC single point with band energies (72 atoms, 18 k-points, with a search for the band edges over many further k-points): 39 s on 16 vCPUs (Intel Xeon).", "Together these used 38 vCPU-minutes."]}}